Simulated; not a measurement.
{"formula": "RbBiSiS4", "space_group": "P2_1/c", "property": "large polarons", "method": {"name": "r²SCAN+rVV10, by Fröhlich's model and Feynman's solution of it, from the band masses, the Born charges and the vibrations at Γ, with the response to a field in r²SCAN", "program": "dft", "known_error": "In our tests on six simple semiconductors and halides, the electrons' coupling lay within 20% of the value that follows from measurements in five (listed by Devreese, arXiv:cond-mat/0004497) and was half of it in CuCl (whose measured phonon we took from memory), and holes, edges of d or f bands and compounds of Pb, Bi or Po weren't tested."}, "notes": ["Spin–orbit coupling is left out. Where an edge is made of the levels of Bi, other than s levels, it can change that carrier's mass severalfold, and the other values change with the mass.", "Masses are in electron masses, at the polar phonons' energy from each band edge, and α is the Fröhlich coupling. The model leaves out short-range forces, which can trap a carrier whatever its α.", "Here k is in the reciprocal vectors of the cell that is given.", "The remaining notes are on the crystal's structure and ground state.", "Without spin–orbit coupling, the gap in r²SCAN+rVV10 of a compound of Pb, Bi or Po can be far wider than the real one, as it is in PbTe and Bi₂Te₃.", "With spin–orbit coupling a gap in r²SCAN+rVV10 is usually too narrow, so it needn't be nearer the real one than the gap without."], "values": {"electron_frohlich_coupling": 2.7, "electron_polaron_binding_meV": 63, "electron_polaron_mass_m_e": 1.1, "hole_frohlich_coupling": 4.21, "hole_polaron_binding_meV": 103, "hole_polaron_mass_m_e": 4.9, "mean_longitudinal_polar_phonon_meV": 23}, "structure": {"cell": {"a": 6.47, "b": 6.731, "c": 17.745, "beta": 108.33}, "sites": [["Rb", "4e", 0.219, 0.2534, 0.4655], ["Bi", "4e", 0.2617, 0.2051, 0.2226], ["Si", "4e", 0.2971, 0.7304, 0.8412], ["S", "4e", 0.0944, 0.7555, 0.414], ["S", "4e", 0.0978, 0.685, 0.7205], ["S", "4e", 0.4775, 0.5065, 0.1351], ["S", "4e", 0.4914, 0.509, 0.3557]], "relaxed_in": "r²SCAN+rVV10", "starting_structure": "a measured one from the Crystallography Open Database"}, "ground_state": {"method": "r²SCAN+rVV10", "program": "dft", "energy_above_hull_meV_per_atom": 0, "magnetic_order": "none"}, "notes_on_the_results": {"notes": ["ε∞ is 5.55 and ε₀ is 22.4, and 1/ε∞ − 1/ε₀, as a mean over directions, is 0.131. The longitudinal polar modes that screen most lie between 12 and 64 meV. One mean stands for them only roughly.", "Electrons, at the zone-boundary point k = (0.5, 0, 0): the conductivity mass is 0.56, and α uses ⟨√m⟩² = 0.65. Summed over the polar modes, α is 2.70, and with a mean phonon of 23 meV the length √(ħ/2mω) is 16.1 Å. The polaron is bound by 63.4 meV, and its mass is 1.1. With the band's anisotropy, the coupling is taken to add to the polaron's mass as α = 3.16 would in a round band. By direction and band, the masses run from about 0.34 to 2.4 or more, so one mass stands for them only roughly.", "Holes, at a point near k = (0.27, 0.19, −0.59): the conductivity mass is 1.5, and α uses ⟨√m⟩² = 1.6. Summed over the polar modes, α is 4.21, and with a mean phonon of 23 meV the length √(ħ/2mω) is 10.1 Å. The polaron is bound by 103 meV, and its mass is 4.9."]}, "run_times": {"this_property": ["r²SCAN+rVV10 finite-difference Γ-point phonons with their ground state (28 atoms, 24 k-points): 9.2 min on 16 vCPUs (Intel Xeon).", "r²SCAN DFPT permittivity and Born charges with their ground state (28 atoms, 24 k-points, further k-points of its own for the field's response): 31 s on 16 vCPUs (AMD EPYC).", "r²SCAN+rVV10 single point with band energies, 3 runs (28 atoms, 18 k-points): from 18 s (bands at 1 k-point) to 58 s (bands at 393 k-points) on 16 vCPUs, summing to 1.7 min.", "Together these used 3.0 vCPU-hours."]}}